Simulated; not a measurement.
{"formula": "Sr3U4N9", "space_group": "R3", "property": "relaxed structure and formation energy", "method": {"name": "r²SCAN", "program": "dft", "known_error": "On compounds of Pa to Cm in our tests, with or without rVV10, it missed over 50 measured formation enthalpies by 0.07 to 0.08 eV per atom and 147 volumes by 2.2% on average. Its competing phases and elements may have used any of our builds. Put on one zero, their energies agreed within 0.13 meV per atom in nine of ten, but about one magnetic run in fifty ended in another state."}, "notes": ["A learned potential took the relaxation's first steps, and DFT finished it. No distortion of lower symmetry was looked for, except any that an order of spins or orbitals brings, so the crystal may be unstable against one.", "The values with spin–orbit coupling rest on a further run, with no atom moved and the spins started along c. All the others leave it out. With Pa to Cm we haven't tested the coupling's effect on the formation energy against measurement, and it can differ much between functionals and between programs.", "The hull is built from a list of measured and predicted phases of these elements, in the same method. Most of those were relaxed by a learned potential and then loosely by DFT, which in a few left the potential's cell as it was.", "In our tests the cohesive energies of Th to Cm missed by up to 1 eV per atom.", "A label such as Sr1 counts that element's sites, in the structure's order.", "The formation energy is relative to fcc Sr (ferromagnetic in r²SCAN, unlike the real metal; the moments lower that metal by about 8 meV per Sr atom), α-U and N₂ molecules.", "A partly filled 5f shell has several states in r²SCAN, and a calculation can end in one that is up to 0.1 eV per atom above the lowest, with another gap and another ranking of the magnetic orders. An order of the 5f electrons can distort a crystal far more here than it really does: in our tests it strained a cubic one by 3.5%. In our tests against measurement, r²SCAN bound U₂N₃ too strongly, by 0.12 to 0.15 eV per atom, though it had UN's formation energy right.", "The moments on uranium are the spins alone, without the orbital moment, which opposes the spin and is usually as large or larger. The real moments on uranium, and their order, may be quite different, or they may vanish.", "Uranium has no stable isotope, so this crystal is radioactive.", "With spin–orbit coupling a gap in r²SCAN is usually too narrow, so it needn't be nearer the real one than the gap without.", "r²SCAN can choose the wrong magnetic order, or give one to a crystal that really has none."], "caution": "Some of these results are doubtful; see the notes after them.", "values": {"formation_energy_eV_per_atom": -1.454, "energy_above_hull_meV_per_atom": 53, "cohesive_energy_eV_per_atom": 5.85, "band_gap_eV": 0.41, "gap_is_direct": false, "least_direct_gap_eV": 0.47, "density_g_per_cm3": 8.46, "volume_Å3_per_atom": 16.44, "magnetic_order": "ferrimagnetic", "kind_of_order_is_decided_in_this_method": false, "net_moment_μB_per_formula_unit": 1.0, "formation_energy_with_spin_orbit_eV_per_atom": -1.496, "band_gap_with_spin_orbit_eV": 0.28, "dimensions_of_bonding": 3, "is_polar": true, "nearest_neighbours_Å": {"U–N": 2.15, "Sr–N": 2.69}, "neighbours": {"Sr1 and Sr2": "9 N (6 at 2.76 to 2.78 and 3 at 3.37 to 3.42 Å) and 1 U at 3.37 to 3.38 Å", "Sr3": "12 N (3 at 2.69 and 9 at 3.11 to 3.55 Å) [distorted SrN₁₂ cuboctahedron]", "U1 and U4": "6 N at 2.15 to 2.24 Å and 1 U at 3.23 to 3.24 Å [UN₆ octahedron, angles 78 to 96°]", "U2": "6 N (3 at 2.20 and 3 at 2.35 Å) and 4 U (1 at 3.24 and 3 at 3.53 Å) [UN₆ trigonal prism]", "U3": "6 N (3 at 2.22 and 3 at 2.45 Å) and 4 U (1 at 3.23 and 3 at 3.53 Å) [UN₆ trigonal prism]", "N1 and N3": "3 U at 2.20 to 2.45 Å and 3 Sr (1 at 2.76 to 2.77 and 2 at 3.11 to 3.55 Å)", "N2": "2 U at 2.15 and 2.18 Å (162° apart) and 4 Sr (3 at 2.69 to 2.78 and 1 at 3.35 Å)"}, "shortest_distances_of_other_pairs_Å": {"Sr–Sr": 3.98}, "lowest_mixture_of_other_formulas": [{"formula": "SrU2N4", "space_group": "Fd-3m", "share_of_atoms": 0.656, "formation_energy_eV_per_atom": -1.583, "structure_is_by_analogy": true}, {"formula": "Sr3UN4", "space_group": "P2/c", "share_of_atoms": 0.25, "formation_energy_eV_per_atom": -1.288, "structure_is_from": "Alexandria"}, {"formula": "UN2", "space_group": "Fm-3m", "share_of_atoms": 0.094, "formation_energy_eV_per_atom": -1.558, "structure_is_from": "the Materials Project"}], "energy_above_that_mixture_meV_per_atom": 53}, "structure": {"cell": {"a": 6.028, "c": 25.078}, "sites": [["Sr", "3a", 0, 0, 0], ["Sr", "3a", 0, 0, 0.1637], ["Sr", "3a", 0, 0, 0.5743], ["U", "3a", 0, 0, 0.2983], ["U", "3a", 0, 0, 0.4275], ["U", "3a", 0, 0, 0.7369], ["U", "3a", 0, 0, 0.8657], ["N", "9b", 0.03, 0.5715, 0.0265], ["N", "9b", 0.1121, 0.3349, 0.9159], ["N", "9b", 0.1244, 0.7744, 0.4749]], "relaxed_in": "r²SCAN", "before_relaxation": {"source": "a calculated one from the Alexandria database", "space_group": "R32", "cell": {"a": 6.041, "c": 25.151}, "sites": [["Sr", "3a", 0, 0, 0], ["Sr", "6c", 0, 0, 0.4185], ["U", "6c", 0, 0, 0.1551], ["U", "6c", 0, 0, 0.2835], ["N", "9d", 0.4456, 0, 0], ["N", "18f", 0.0216, 0.5588, 0.4432]]}}, "notes_on_the_results": {"notes": ["The crystal's relaxation began in space group R32 with 16 atoms in the primitive cell, and didn't keep that symmetry.", "Through their 9 N, Sr1 and Sr2 each share faces with 3 Sr and 4 U, edges with 6 U, and corners with 9 Sr. Through its 12 N, Sr3 shares faces with 6 Sr and 8 U, and corners with 6 Sr and 6 U. Through their 6 N, U1 and U4 each share faces with 7 Sr and 1 U, and corners with 6 U (U–N–U 157 to 162°). Through their 6 N, U2 and U3 each share faces with 1 Sr and 1 U, edges with 6 Sr and 3 U, and corners with 3 Sr and 3 U (U–N–U 157 to 162°).", "Another structure of this formula, one from Alexandria in space group R32, is level with the crystal, and has nearly the same volume.", "The magnetic order is undecided, since the lowest states are too close to rank with confidence.", "Against the structure on which the magnetic orders were first compared, the lowest one's relaxation shifts atoms by up to 0.20 Å.", "The band gap runs from the top of the valence bands at a point near k = (0.3, 0.3, 1.4) in the majority spin to the bottom of the conduction bands at the zone-boundary point k = (0.5, 0, 0.5) in the other. The least direct gap within one spin lies at a point near k = (0.32, 0.35, 0.28). r²SCAN puts the filled 5f levels of uranium too high and the empty ones too low, so the real gap may be much wider than r²SCAN's. Here k is in the reciprocal axes of the conventional cell.", "Spin–orbit coupling changes the gap by at most a third, and on average narrows the direct gaps by under a third of the least one, so the bands are taken not to be inverted by it."]}, "run_times": {"relaxation_and_ground_state": ["The learned potential PET-OMat, first guess at the structure, which DFT may not use (16 atoms): 7 s on 4 vCPUs (Intel Xeon).", "r²SCAN single point, 2 runs (16 atoms): 31 s (49 k-points, spin-polarised) and 32 s (196 k-points, light settings) on 4 vCPUs (Intel Xeon).", "r²SCAN single point, 14 runs (spin-polarised): from 15 s (16 atoms, 320 k-points) to 2.2 min (32 atoms, 100 k-points, light settings) on 16 vCPUs, summing to 12 min.", "r²SCAN relaxation, 3 runs (spin-polarised): from 1.9 min (16 atoms, 196 k-points, 8 steps) to 7.6 min (32 atoms, 49 k-points, 9 steps) on 16 vCPUs, summing to 15 min.", "r²SCAN single point with band energies, 3 runs (16 atoms, spin-polarised): from 14 s (49 k-points, bands at 16 k-points) to 76 s (196 k-points, bands at 101 k-points) on 16 vCPUs, summing to 1.9 min.", "r²SCAN+SOC single point with band energies, 2 runs (16 atoms, 49 k-points): 29 s (with a search for the band edges over many further k-points) and 32 s (bands at 16 k-points) on 16 vCPUs.", "Together these used 8.1 vCPU-hours."]}}